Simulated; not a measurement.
{"formula": "YNbRh2Bi2", "space_group": "Pmn2_1", "property": "infrared spectrum", "method": {"name": "r²SCAN, from the harmonic vibrations at Γ and the Born charges", "program": "dft", "known_error": "In our tests of r²SCAN on 200 measured infrared and Raman lines of 41 crystals, half of the frequencies were within 1.6% and nine in ten within 7%, soft ones worst, but no intensity was compared with a measurement."}, "notes": ["By symmetry, the optical modes are 6A2, seen in Raman spectra alone; and 11A1 + 5B1 + 11B2, seen in both Raman and infrared spectra.", "Only a few kinds of bond are examined in naming a mode's motion, so it may also stretch others.", "The lines are at their harmonic, transverse frequencies. Stability away from Γ wasn't calculated. Intensities are areas, averaged over directions and for a mole of the formula as it's written. A relative one has the largest as 100, and is null where symmetry forbids the line. Brackets give the direction of the field that is absorbed. Only the main shares of the kinetic energy are given.", "r²SCAN can greatly overstate the polar distortion of a salt of Pb or Bi, and the frequencies and the static permittivity may then be well off.", "The values leave out spin–orbit coupling."], "caution": "The crystal's structure or ground state is in some doubt; see the notes after the results.", "values": {"infrared_active_lines": 27, "strongest_line_cm-1": 195, "its_intensity_km_per_mol": 347, "total_intensity_km_per_mol": 1792, "highest_polar_longitudinal_frequency_cm-1": 248, "lines": [{"frequency_cm-1": 65, "symmetry": "B2 (∥ b)", "relative_intensity": 3, "raman_active": true, "kinetic_energy": "Bi 63%, Y 18%, Rh 16%"}, {"frequency_cm-1": 66, "symmetry": "A2", "relative_intensity": null, "raman_active": true, "kinetic_energy": "Bi 65%, Rh 29%"}, {"frequency_cm-1": 74, "symmetry": "A1 (∥ c)", "relative_intensity": 0, "raman_active": true, "kinetic_energy": "Bi 70%"}, {"frequency_cm-1": 78, "symmetry": "A1 (∥ c)", "relative_intensity": 0, "raman_active": true, "kinetic_energy": "Bi 78%"}, {"frequency_cm-1": 79, "symmetry": "B1 (∥ a)", "relative_intensity": 0, "raman_active": true, "kinetic_energy": "Bi 64%, Rh 30%"}, {"frequency_cm-1": 86, "symmetry": "A2", "relative_intensity": null, "raman_active": true, "kinetic_energy": "Bi 71%, Rh 20%"}, {"frequency_cm-1": 89, "symmetry": "B2 (∥ b)", "relative_intensity": 1, "raman_active": true, "kinetic_energy": "Bi 79%"}, {"frequency_cm-1": 105, "symmetry": "B2 (∥ b)", "relative_intensity": 0, "raman_active": true, "kinetic_energy": "Bi 89%"}, {"frequency_cm-1": 108, "symmetry": "A1 (∥ c)", "relative_intensity": 2, "raman_active": true, "kinetic_energy": "Bi 86%"}, {"frequency_cm-1": 123, "symmetry": "A1 (∥ c)", "relative_intensity": 3, "raman_active": true, "kinetic_energy": "Rh 70%, Nb 20%", "motion": "stretches Rh–Bi"}, {"frequency_cm-1": 127, "symmetry": "B2 (∥ b)", "relative_intensity": 14, "raman_active": true, "kinetic_energy": "Rh 59%, Bi 31%", "motion": "stretches Rh–Bi"}, {"frequency_cm-1": 133, "symmetry": "B1 (∥ a)", "relative_intensity": 0, "raman_active": true, "kinetic_energy": "Nb 52%, Bi 28%"}, {"frequency_cm-1": 135, "symmetry": "A2", "relative_intensity": null, "raman_active": true, "kinetic_energy": "Y 44%, Rh 20%, Nb 19%"}, {"frequency_cm-1": 150, "symmetry": "A1 (∥ c)", "relative_intensity": 10, "raman_active": true, "kinetic_energy": "Rh 36%, Bi 26%, Nb 21%", "motion": "stretches Rh–Bi"}, {"frequency_cm-1": 151, "symmetry": "A2", "relative_intensity": null, "raman_active": true, "kinetic_energy": "Rh 54%, Nb 29%", "motion": "stretches Rh–Bi"}, {"frequency_cm-1": 157, "symmetry": "B1 (∥ a)", "relative_intensity": 1, "raman_active": true, "kinetic_energy": "Bi 38%, Y 38%, Rh 18%", "motion": "stretches Rh–Bi"}, {"frequency_cm-1": 158, "symmetry": "A1 (∥ c)", "relative_intensity": 5, "raman_active": true, "kinetic_energy": "Rh 55%, Y 19%, Bi 17%", "motion": "stretches Rh–Bi"}, {"frequency_cm-1": 162, "symmetry": "B2 (∥ b)", "relative_intensity": 32, "raman_active": true, "kinetic_energy": "Y 52%, Rh 27%"}, {"frequency_cm-1": 165, "symmetry": "B2 (∥ b)", "relative_intensity": 0, "raman_active": true, "kinetic_energy": "Rh 32%, Bi 30%, Nb 28%", "motion": "stretches Rh–Bi"}, {"frequency_cm-1": 167, "symmetry": "A1 (∥ c)", "relative_intensity": 0, "raman_active": true, "kinetic_energy": "Y 48%, Rh 22%, Bi 19%"}, {"frequency_cm-1": 176, "symmetry": "B2 (∥ b)", "relative_intensity": 15, "raman_active": true, "kinetic_energy": "Rh 60%, Y 32%", "motion": "stretches Rh–Bi"}, {"frequency_cm-1": 177, "symmetry": "B1 (∥ a)", "relative_intensity": 74, "raman_active": true, "kinetic_energy": "Rh 58%, Nb 22%", "motion": "stretches Rh–Bi"}, {"frequency_cm-1": 178, "symmetry": "A2", "relative_intensity": null, "raman_active": true, "kinetic_energy": "Nb 42%, Rh 28%, Bi 23%", "motion": "stretches Rh–Bi"}, {"frequency_cm-1": 181, "symmetry": "A1 (∥ c)", "relative_intensity": 0, "raman_active": true, "kinetic_energy": "Y 60%"}, {"frequency_cm-1": 184, "symmetry": "B2 (∥ b)", "relative_intensity": 21, "raman_active": true, "kinetic_energy": "Rh 57%, Y 18%, Nb 16%", "motion": "stretches Rh–Bi"}, {"frequency_cm-1": 187, "symmetry": "A1 (∥ c)", "relative_intensity": 68, "raman_active": true, "kinetic_energy": "Rh 45%, Nb 24%, Y 17%", "motion": "stretches Rh–Bi"}, {"frequency_cm-1": 190, "symmetry": "B2 (∥ b)", "relative_intensity": 5, "raman_active": true, "kinetic_energy": "Y 45%, Rh 39%, Bi 16%"}, {"frequency_cm-1": 195, "symmetry": "A2", "relative_intensity": null, "raman_active": true, "kinetic_energy": "Rh 49%, Y 38%", "motion": "stretches Rh–Bi"}, {"frequency_cm-1": 195, "symmetry": "B1 (∥ a)", "relative_intensity": 100, "raman_active": true, "kinetic_energy": "Rh 60%, Y 31%", "motion": "stretches Rh–Bi"}, {"frequency_cm-1": 204, "symmetry": "B2 (∥ b)", "relative_intensity": 0, "raman_active": true, "kinetic_energy": "Nb 54%, Rh 28%, Bi 16%"}, {"frequency_cm-1": 204, "symmetry": "A1 (∥ c)", "relative_intensity": 80, "raman_active": true, "kinetic_energy": "Rh 69%, Nb 16%", "motion": "stretches Rh–Bi"}, {"frequency_cm-1": 228, "symmetry": "A1 (∥ c)", "relative_intensity": 6, "raman_active": true, "kinetic_energy": "Nb 67%, Rh 27%"}, {"frequency_cm-1": 235, "symmetry": "B2 (∥ b)", "relative_intensity": 76, "raman_active": true, "kinetic_energy": "Nb 49%, Rh 44%"}]}, "structure": {"cell": {"a": 4.57, "b": 9.1, "c": 6.447}, "sites": [["Y", "2a", 0, 0.1251, 0], ["Nb", "2a", 0, 0.6208, 0.0246], ["Rh", "2a", 0, 0.3917, 0.2824], ["Rh", "2a", 0, 0.8485, 0.237], ["Bi", "2a", 0, 0.1264, 0.4957], ["Bi", "2a", 0, 0.6258, 0.535]], "relaxed_in": "r²SCAN", "starting_structure": "a calculated one from the Open Quantum Materials Database"}, "ground_state": {"method": "r²SCAN", "program": "dft", "energy_above_hull_meV_per_atom": 0, "magnetic_order": "none"}, "notes_on_the_results": {"notes": ["The Born charges, as means over directions and each element's atoms, are 2.54 for Y, 3.38 for Nb, −4.44 for Rh and 1.48 for Bi. A line's dipole needn't follow from the mean Born charges, since their principal values run from −5.46 to −3.43 for Rh and from 0.79 to 2.07 for Bi.", "The remaining notes are on the crystal's structure and ground state.", "Spin–orbit coupling narrows the gap in r²SCAN little, if at all. In our tests on such compounds of Pb, Bi or Po, that gap was typically 20 to 30% narrower than HSE06's, which may itself be too wide."]}, "run_times": {"this_property": ["r²SCAN DFPT Γ-point phonons, permittivity and Born charges with their ground state (12 atoms, 96 k-points, further k-points of its own for the field's response): 3.1 min on 16 vCPUs (Intel Xeon)."]}}